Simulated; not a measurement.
{"material": "amorphous Ge₂₀Ag₁₉Te₆₁", "nominal_atomic_percent": {"Ag": 19.0, "Ge": 20.0, "Te": 61.0}, "how_its_cells_were_made": "The learned potential PET-MAD-S 1.6 cooled 6 melts of about 100 atoms (starting temperature 900 to 1000 K) at 7.1 to 8 K/ps, under 1 GPa and with its pressure corrected to DFT's, to 45% of their starting temperature, and then to 300 K in a few ps. VASP, in r²SCAN+rVV10 without spin, then relaxed each glass's atoms and volume at 0 K. The melts were cooled under a load, which was chosen to bring six trial glasses near their measured densities. So fast a quench leaves more disorder than a real glass has, and the composition may really crystallise or unmix.", "cell": "Number 3 of 6. One cell's values scatter about the glass's.", "atoms_in_the_cell": {"Ag": 18, "Ge": 20, "Te": 60}, "structure": {"method": "A learned potential's quench, last relaxed in r²SCAN+rVV10 by our DFT code.", "cubic_cell_side_angstrom": 14.31, "positions_angstrom": {"Ag": [[4.56, 14.25, 1.91], [8.97, 4.55, 8.03], [6.11, 4.78, 8.27], [10.02, 0.52, 11.0], [4.49, 2.85, 2.38], [6.74, 13.29, 6.58], [11.21, 14.18, 13.76], [9.71, 1.08, 6.42], [0.19, 13.97, 9.34], [1.6, 2.84, 2.9], [6.87, 8.25, 7.92], [12.32, 12.69, 4.65], [1.72, 11.89, 3.78], [13.22, 1.85, 13.36], [14.14, 7.97, 2.6], [6.76, 3.79, 3.91], [11.65, 8.37, 7.69], [8.39, 10.63, 11.83]], "Ge": [[10.6, 4.0, 13.97], [8.89, 6.71, 4.48], [2.74, 2.99, 13.05], [0.55, 3.16, 6.59], [2.58, 6.56, 0.13], [8.07, 8.96, 1.45], [10.26, 11.83, 7.87], [3.48, 8.68, 5.21], [1.27, 6.4, 8.27], [12.29, 10.95, 11.36], [1.46, 11.4, 1.1], [0.06, 3.62, 10.18], [8.23, 12.59, 4.54], [8.0, 1.82, 0.38], [11.97, 10.28, 13.79], [6.37, 0.11, 13.06], [7.57, 4.44, 11.81], [3.22, 9.97, 11.73], [2.9, 10.31, 7.36], [3.62, 1.1, 5.47]], "Te": [[7.2, 2.93, 6.57], [5.74, 10.83, 10.77], [5.02, 6.73, 6.43], [13.07, 6.33, 9.08], [2.77, 12.25, 13.19], [14.03, 13.75, 0.93], [1.34, 5.68, 12.02], [12.8, 12.47, 7.45], [12.54, 13.5, 11.37], [5.47, 5.69, 10.78], [5.71, 10.72, 7.36], [8.88, 13.89, 8.55], [4.41, 2.53, 10.95], [0.92, 6.95, 5.76], [10.67, 1.91, 1.23], [10.2, 14.24, 3.98], [2.36, 1.2, 0.81], [9.25, 7.14, 7.0], [5.27, 1.14, 7.54], [0.22, 9.84, 10.45], [10.35, 9.98, 9.78], [8.02, 4.74, 0.1], [11.15, 3.13, 11.52], [5.59, 10.19, 4.53], [9.67, 10.54, 5.68], [13.82, 10.31, 4.14], [4.4, 4.61, 0.21], [6.87, 1.32, 2.72], [4.58, 8.24, 13.61], [2.33, 4.02, 8.65], [4.03, 9.7, 1.64], [3.23, 8.04, 8.92], [10.15, 8.46, 3.07], [8.03, 11.7, 1.9], [2.67, 7.38, 2.88], [14.26, 3.83, 0.81], [13.04, 6.69, 12.03], [0.14, 0.13, 3.79], [13.39, 3.27, 4.06], [1.33, 0.6, 6.65], [7.48, 7.78, 10.6], [3.31, 3.64, 4.86], [6.32, 6.5, 3.86], [8.7, 13.15, 12.88], [12.29, 5.84, 0.66], [9.55, 5.58, 10.54], [9.78, 8.8, 13.59], [7.24, 1.96, 11.0], [0.96, 1.45, 11.45], [9.69, 4.34, 3.84], [5.39, 12.06, 0.36], [12.87, 2.18, 8.34], [0.07, 9.22, 0.12], [11.59, 12.07, 1.36], [12.87, 6.14, 4.29], [5.08, 13.52, 10.71], [2.04, 11.85, 9.69], [11.06, 3.51, 6.37], [4.12, 13.02, 4.4], [13.89, 9.85, 6.93]]}}, "density": {"method": "The volume that VASP's r²SCAN+rVV10 gave after the learned potential's quench.", "known_error": "It was about 4% under the measured density in 32 chalcogenide glasses and films.", "g_per_cm3": 6.26}, "thermal_conductivity": {"method": "Calculated by the harmonic theory of Allen and Feldman, in r²SCAN+rVV10 without spin, by our plane-wave PAW DFT code. That relaxed the cell's atoms again at its volume, to 0.003 eV/Å, and found its force constants by perturbation theory, at 420 eV and Γ. They were interpolated to 4×4×4 wavevectors. The long-ranged forces of the Born charges are left out in this cell, where the filled and empty levels at that k-point, which may be a defect's, lie within 0.5 eV, and the levels there are smeared by 0.05 eV. A mode's diffusivity sums its couplings to the others by the heat flux, and we gave that sum's delta function a Gaussian's standard deviation of 0.3 meV, which is four spacings of the lower half of the modes. The modes have Bose–Einstein statistics, and the structure is frozen at every temperature. Anharmonicity, the long free paths of sound waves, any electrons' heat and a film's interfaces are left out.", "known_error": "It usually reads low, and it failed its check on changes. For about 35 chalcogenide glasses and films at room temperature, it gave a median of about 0.75 of the measured value, and 0.6 to 1.15 for eight in ten. Most bulk selenides read about 0.7, as did Ge₂Sb₂Te₅, the best-measured film, while one laboratory's films and two Te-rich glasses mostly read high. It followed the changes among bulk Ge–Ga–Se glasses, but among like tellurides it did worse than assuming none. Other temperatures are unchecked, and many such glasses soften or crystallise below 600 K.", "at_300_k_w_per_m_k": 0.167, "along_x_y_and_z_at_300_k_w_per_m_k": [0.16, 0.161, 0.179], "by_temperature_w_per_m_k": {"100 K": 0.156, "150 K": 0.162, "200 K": 0.165, "250 K": 0.166, "300 K": 0.167, "400 K": 0.167, "500 K": 0.167, "600 K": 0.168}}, "run_times": ["r²SCAN+rVV10 relaxation, perturbation theory and Allen–Feldman sums in our DFT code (98 atoms): 3,515 s on 16 vCPUs (AMD EPYC)."]}